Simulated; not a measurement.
{"title": "On YF₃(010), one Y atom takes 2 NH₃", "sort": "ligand addition", "process": "A model of a step in thermal atomic layer etching. Materials and reagents are varied systematically, so this pair needn't be a known or workable etch.", "surface": "YF₃(010). The reacting atom is one of the top Y atoms, chosen for its low coordination. It starts with 8 F as neighbours, of which no F is terminal.", "notation": "Each energy is that of its equation's right side less the left, so it's negative where energy is released. What isn't in square brackets is a gas.", "series": [{"series": "On fluorides and fluorinated surfaces, a metal atom takes 2 NH₃", "what_changes": "the surface", "here": "YF₃(010)"}, {"series": "On YF₃(010), one Y atom takes 2 of a neutral base", "what_changes": "the ligand", "here": "NH₃"}, {"series": "On YF₃(010), one Y atom takes one NH₃ after another", "what_changes": "their number", "here": 2}], "method": {"slab": "The slab was cut from the crystal, at r²SCAN+rVV10's lattice, as a stoichiometric and nonpolar one whose ending the learned potential PET-MAD chose. Both its sides were relaxed in r²SCAN+rVV10 before its lowest atoms were held. For this record DFT relaxed all but the 36 held atoms of the slab's 144 (Y₃₆F₁₀₈), in a periodic cell of 13.02 by 13.46 Å at 71° (1.66 nm²) that is 30 Å high.", "dft": "Plane-wave PAW DFT in our DFT code, with a cutoff of 570 eV (around which the plane waves fade out), the Γ point alone, Gaussian smearing of 0.02 eV and a dipole correction. Each gas is one molecule in a box, at the same cutoff. Structures were converged on r²SCAN+rVV10's own forces, to 0.03 eV/Å unless a doubt says otherwise, by our optimiser, in which a learned potential only chooses the next point. Each energy is then a single point with a search for lower electronic states, magnetic ones included. The values in HSE06-D3(BJ), rev-vdW-DF2, RPBE and ωB97M-V are such single points on r²SCAN+rVV10's structures, and not those methods' own minima or saddles. RPBE has no dispersion term, so can put a state that dispersion binds, as it does a large adsorbed molecule, far too high.", "search": "Each changed surface was searched with the potential PET-MAD-S 1.6, learned from r²SCAN without spin, with D3(BJ) added, in 144 to 624 relaxations from random starts, short hot dynamics, ligands placed anew and hops of anions. Only forms in which every ligand is whole and bonded to the reacting atom, and no other metal atom has moved by over 1.6 Å, were counted. Those counts include a deeper search, from new starts and with more moves of anions, for the surface with 2 NH₃ on its Y atom and the surface without its Y atom and 3 F. The vacancy was also searched without the limit on moves, which gained 0.1 eV at most. Molecules' shapes and spins were searched with the learned potential OrbMol-v2. DFT relaxed the lowest one or few of each, and its own lowest is given. A lower form may exist.", "crystal": "The bulk crystal is YF₃ in the space group Pnma, relaxed in r²SCAN+rVV10, with a 4×3×5 mesh of k-points."}, "known_errors": ["This sort of step hasn't been checked against measurements on surfaces.", "A search with twice the effort and another seed led DFT to a form of one of the changed surfaces over 0.1 eV lower in 11 of 46 repeated cases (by up to 1.33 eV). Those repeats were made without any deeper search. On halides, slabs with 1.5 to 2.1 times the atoms changed 12 cases' energies by 0.076 eV on average (2.1% of their mean size), and by at most 0.22. VASP, on the same structures and where it found the same total moments, changed 26 cases' energies by 0.035 eV on average (1.3% of their mean size), and by at most 0.18. A finer k-mesh changed 24 cases' energies by 0.007 eV on average (0.2% of their mean size), and by at most 0.08.", "With two or more ligands on the atom, one search alone can miss a far lower form. ", "Molecules and crystals passed our check of the changes between like cases, against measured or tabulated enthalpies, which include the vibrations that these energies lack. r²SCAN+rVV10's mean errors, with their shares of the enthalpies' mean size, were 0.17 eV (5%) for 19 sublimations of halides, 0.10 eV (9%) for 13 gaseous dimers and adducts, 0.31 eV (33%) for 9 gas reactions that each exchange two to four F for Cl (half of it from InF₃ alone) and 0.33 eV (35%) for 4 reactions that form gaseous acetylacetonates. In the first two groups its values mostly lie above the enthalpies. On r²SCAN+rVV10's structures the four shares were 4, 8, 50 and 52% in HSE06-D3(BJ); 11, 10, 39 and 46% in rev-vdW-DF2; 43, 42, 41 and 53% in RPBE; 4, 5, 35 and 24% in ωB97M-V.", "Energies are electronic ones, extrapolated to no smearing, with no zero-point, thermal or entropy terms and no spin–orbit coupling. They hold for this slab and coverage, and the slab's size wasn't varied for this case.", "These are differences between minima. No barrier was calculated, nor any decomposition of the ligands, and each gas is the one written molecule, though some would condense or form larger ones."], "values": [{"quantity": "energy to take up the last ligand", "definition": "[the surface with 1 NH₃ on its Y atom] + NH₃ → [the surface with 2 NH₃ on its Y atom]", "eV": {"r²SCAN+rVV10": 0.62, "HSE06-D3(BJ)": 0.59, "rev-vdW-DF2": 0.57, "RPBE": 0.67, "ωB97M-V": 0.67}, "agreement": "The 4 methods with dispersion agree on the sign, and span 0.10 eV, or 16% of r²SCAN+rVV10's value. RPBE, without dispersion, has the same sign as r²SCAN+rVV10."}, {"quantity": "energy for the atom to leave with its ligands", "definition": "[the surface with 2 NH₃ on its Y atom] → [the surface without its Y atom and 3 F] + YF₃(NH₃)₂", "eV": {"r²SCAN+rVV10": 4.67, "HSE06-D3(BJ)": 4.12, "rev-vdW-DF2": 3.78, "RPBE": 1.51, "ωB97M-V": 4.7}, "agreement": "The 4 methods with dispersion agree on the sign, and span 0.92 eV, or 20% of r²SCAN+rVV10's value. RPBE, without dispersion, has the same sign as r²SCAN+rVV10."}, {"quantity": "energy for the atom to leave as its plain halide", "definition": "[the starting surface] → [the surface without its Y atom and 3 F] + YF₃", "eV": {"r²SCAN+rVV10": 6.57, "HSE06-D3(BJ)": 5.97, "rev-vdW-DF2": 5.6, "RPBE": 3.51, "ωB97M-V": 6.66}, "agreement": "The 4 methods with dispersion agree on the sign, and span 1.06 eV, or 16% of r²SCAN+rVV10's value. RPBE, without dispersion, has the same sign as r²SCAN+rVV10."}, {"quantity": "energy of the whole removal from this site", "definition": "[the starting surface] + 2 NH₃ → [the surface without its Y atom and 3 F] + YF₃(NH₃)₂", "eV": {"r²SCAN+rVV10": 4.14, "HSE06-D3(BJ)": 3.61, "rev-vdW-DF2": 3.32, "RPBE": 1.61, "ωB97M-V": 4.26}, "agreement": "The 4 methods with dispersion agree on the sign, and span 0.94 eV, or 23% of r²SCAN+rVV10's value. RPBE, without dispersion, has the same sign as r²SCAN+rVV10."}, {"quantity": "energy of the whole removal from the bulk crystal", "definition": "[one Y atom's share of the bulk crystal] + 2 NH₃ → YF₃(NH₃)₂", "eV": {"r²SCAN+rVV10": 2.39, "HSE06-D3(BJ)": 2.14, "rev-vdW-DF2": 1.84, "RPBE": 0.72, "ωB97M-V": 2.43}, "agreement": "The 4 methods with dispersion agree on the sign, and span 0.59 eV, or 25% of r²SCAN+rVV10's value. RPBE, without dispersion, has the same sign as r²SCAN+rVV10."}], "notes": ["In the search for the surface with 2 NH₃ on its Y atom, the learned potential met a form 1.73 eV below its own lowest, in which a ligand was no longer bonded to the reacting atom, and which DFT didn't calculate. That form was passed over, so the state may be metastable.", "In r²SCAN+rVV10 the last NH₃'s uptake costs energy. Only forms that hold it on this Y atom were counted, so that state may be a forced one, whose energy includes the cost of opening the site, or a lower form was missed. The bonds that tie the atom to the surface fall from 8 to 5."], "states": {"about": "All of these are r²SCAN+rVV10's, unless a key names another method. An atom's number is its place in the cell, and a bonded neighbour is any atom within about 1.3 times the sum of the covalent radii. A slab's gap and edges are those of the whole thin slab at its k-points, surface states and underside included, so they aren't the material's own. Where a molecule has no bound empty level, its LUMO is a state of its box. The dipole is the whole cell's, and is positive where its positive end is on top. Numbers differ from state to state. Positions are those of the reacting atom, its ligands and their bonded neighbours, or of the atoms around a vacancy, with the vacuum along +z.", "each": [{"state": "the starting surface", "formula": "Y₃₆F₁₀₈", "bonded_neighbours_Å": {"Y27": "8 F at 2.22 to 2.46"}, "bonds_that_tie_it_to_the_surface_Å": {"Y27": [2.22, 2.22, 2.26, 2.27, 2.28, 2.32, 2.39, 2.46]}, "bader_charges_e": {"Y27": 2.43}, "gap_eV": {"r²SCAN+rVV10": 7.86, "HSE06-D3(BJ)": 9.2}, "band_edges_from_the_vacuum_eV": {"r²SCAN+rVV10": {"highest_filled": -9.48, "lowest_empty": -1.62}, "HSE06-D3(BJ)": {"highest_filled": -10.58, "lowest_empty": -1.39}}, "dipole_e_Å": 0.01, "positions_Å": "Y27 10.50 5.57 14.11; F57 12.57 6.51 14.15; F61 10.30 7.43 12.80; F67 8.23 6.51 14.16; F95 11.31 3.32 14.16; F101 11.38 5.33 11.98; F102 9.23 4.24 12.80; F124 10.25 7.39 15.37; F128 9.29 4.20 15.37"}, {"state": "the surface with 1 NH₃ on its Y atom", "formula": "Y₃₆NH₃F₁₀₈", "bonded_neighbours_Å": {"Y27": "8 F at 2.28 to 2.45, N145 2.46"}, "bonds_that_tie_it_to_the_surface_Å": {"Y27": [2.28, 2.29, 2.31, 2.31, 2.33, 2.41, 2.41, 2.45]}, "ligands'_bonds_to_metal_atoms_Å": ["NH₃: N145–Y27 2.46"], "rise_from_its_starting_place_Å": 0.11, "bader_charges_e": {"Y27": 2.4, "N145": -1.15, "sum over the ligands": 0.08}, "gap_eV": {"r²SCAN+rVV10": 7.04, "HSE06-D3(BJ)": 8.07}, "dipole_e_Å": 0.37}, {"state": "the surface with 2 NH₃ on its Y atom", "formula": "Y₃₆N₂H₆F₁₀₈", "other_starts_relaxed_by_dft_lie_higher_by_eV": [0.3, 0.32, 0.36, 0.42], "bonded_neighbours_Å": {"Y27": "F124 2.21, F67 2.22, F126 2.24, F95 2.28, F127 2.47, N145 2.52, N149 2.56"}, "bonds_that_tie_it_to_the_surface_Å": {"Y27": [2.21, 2.22, 2.24, 2.28, 2.47]}, "ligands'_bonds_to_metal_atoms_Å": ["NH₃: N145–Y27 2.52", "NH₃: N149–Y27 2.56"], "rise_from_its_starting_place_Å": 0.94, "bader_charges_e": {"Y27": 2.4, "N145": -1.14, "N149": -1.11, "sum over the ligands": 0.13}, "gap_eV": {"r²SCAN+rVV10": 6.97, "HSE06-D3(BJ)": 7.77}, "band_edges_from_the_vacuum_eV": {"r²SCAN+rVV10": {"highest_filled": -7.92, "lowest_empty": -0.95}, "HSE06-D3(BJ)": {"highest_filled": -8.77, "lowest_empty": -1.0}}, "dipole_e_Å": 1.21, "positions_Å": "Y27 11.12 5.28 15.06; F67 9.22 4.18 15.43; F95 11.33 3.17 14.22; F124 10.23 7.26 15.46; F126 12.66 6.58 14.10; F127 13.38 4.33 15.32; N145 12.27 6.43 16.99; H146 11.69 7.22 17.22; H147 13.16 6.79 16.64; H148 12.48 5.94 17.85; N149 11.24 3.64 17.02; H150 10.95 2.73 16.63; H151 10.57 3.84 17.76; H152 12.14 3.50 17.45"}, {"state": "NH₃", "formula": "NH₃", "bader_charges_e": {"N1": -1.05}}, {"state": "the surface without its Y atom and 3 F", "formula": "Y₃₅F₁₀₅", "other_starts_relaxed_by_dft_lie_higher_by_eV": [0.08, 0.15], "bonded_neighbours_Å": {"F100": "Y27 2.15, Y29 2.22", "F60": "Y11 2.14, Y12 2.28", "F99": "Y12 2.16, Y26 2.18", "F124": "Y11 2.20, Y30 2.24", "F93": "Y25 2.17, Y27 2.21", "Y27": "F100 2.15, F96 2.20, F93 2.21, F103 2.22, F107 2.28, F125 2.28, F102 2.41", "Y11": "F60 2.14, F124 2.20, F70 2.23, F121 2.24, F64 2.25, F66 2.28, F57 2.48", "F56": "Y8 2.17, Y34 2.24"}, "gap_eV": {"r²SCAN+rVV10": 7.24, "HSE06-D3(BJ)": 8.47}, "dipole_e_Å": 0.33, "positions_Å": "Y11 9.01 8.77 13.99; Y27 9.16 2.35 14.03; F56 13.67 7.05 15.16; F60 10.40 7.58 12.88; F93 11.24 2.96 14.44; F99 11.41 5.34 11.85; F100 9.31 4.11 12.81; F124 8.19 6.81 14.54"}, {"state": "YF₃(NH₃)₂", "formula": "YN₂H₆F₃", "bonded_neighbours_Å": {"Y1": "F4 2.04, F2 2.04, F3 2.04, N5 2.51, N9 2.51"}, "bader_charges_e": {"Y1": 2.28, "F2": -0.81, "F3": -0.81, "F4": -0.81, "N5": -1.13, "N9": -1.13}, "homo_lumo_gap_eV": {"r²SCAN+rVV10": 7.03, "HSE06-D3(BJ)": 7.82}, "positions_Å": "Y1 7.68 8.10 9.03; F2 6.71 6.34 9.35; F3 7.06 9.35 7.54; F4 9.28 8.61 10.18; N5 9.20 6.94 7.39; H6 8.96 5.96 7.31; H7 10.17 7.00 7.66; H8 9.12 7.35 6.46; N9 6.13 9.26 10.63; H10 5.44 8.62 11.01; H11 5.62 10.01 10.17; H12 6.63 9.68 11.41"}, {"state": "YF₃", "formula": "YF₃", "bonded_neighbours_Å": {"Y1": "F2 1.99, F4 1.99, F3 1.99"}, "bader_charges_e": {"Y1": 2.32, "F4": -0.77}}]}, "run_times": ["r²SCAN+rVV10 relaxation in our DFT code, with the learned potential PET-MAD choosing the steps, 13 runs (140 to 152 atoms): 48 to 228 s each on 16 vCPUs (AMD EPYC, Intel Xeon).", "r²SCAN+rVV10 single point in our DFT code, with a search for lower electronic states, 13 runs (140 to 152 atoms): 97 to 503 s each on 16 vCPUs (AMD EPYC, Intel Xeon, Intel Xeon 6975P-C).", "search for low forms with the learned potential PET-MAD and D3(BJ), 7 runs (140 to 152 atoms): 1,383 to 5,103 s each on 16 vCPUs (AMD EPYC, Intel Xeon).", "search for low forms with the learned potential PET-MAD and D3(BJ) (144 atoms): 2,673 s on 32 vCPUs (AMD EPYC).", "rev-vdW-DF2 single point in our DFT code, with a search for lower electronic states, 5 runs (140 to 152 atoms): 47 to 164 s each on 16 vCPUs (AMD EPYC, Intel Xeon).", "RPBE single point in our DFT code, with a search for lower electronic states, 5 runs (140 to 152 atoms): 35 to 107 s each on 16 vCPUs (AMD EPYC, Intel Xeon).", "HSE06-D3(BJ) single point in our DFT code, with a search for lower electronic states, 2 runs (140 to 144 atoms): 19 to 22 s each on one H200.", "ωB97M-V single point in our DFT code, with a search for lower electronic states, 2 runs (140 to 144 atoms): 54 s each on one H200.", "HSE06-D3(BJ) single point in our DFT code, with a search for lower electronic states (148 atoms): 791 s on 16 vCPUs (AMD EPYC).", "a run of our DFT code that needed more memory (148 atoms): 1,543 s on 16 vCPUs (Intel Xeon).", "ωB97M-V single point in our DFT code, with a search for lower electronic states, 3 runs (140 to 152 atoms): 56 to 82 s each on one H100.", "HSE06-D3(BJ) single point in our DFT code, with a search for lower electronic states, 2 runs (140 to 152 atoms): 21 to 28 s each on one H100.", "search for a molecule's low forms with the learned potential OrbMol-v2, 3 runs (4 to 12 atoms): 13 to 31 s each on 8 vCPUs (AMD EPYC, Intel Xeon).", "r²SCAN+rVV10 relaxation of a molecule in our DFT code, with the learned potential OrbMol-v2 choosing the steps, 3 runs (4 to 12 atoms): 15 to 83 s each on 16 vCPUs (AMD EPYC, Intel Xeon).", "r²SCAN+rVV10 single point of a molecule in our DFT code, with a search for lower electronic states, 3 runs (4 to 12 atoms): 36 to 48 s each on 8 vCPUs (AMD EPYC).", "rev-vdW-DF2 single point of a molecule in our DFT code, with a search for lower electronic states, 3 runs (4 to 12 atoms): 20 to 111 s each on 8 vCPUs (AMD EPYC, Intel Xeon).", "RPBE single point of a molecule in our DFT code, with a search for lower electronic states, 3 runs (4 to 12 atoms): 12 to 65 s each on 8 vCPUs (AMD EPYC, Intel Xeon).", "HSE06-D3(BJ) single point of a molecule in our DFT code, with a search for lower electronic states, 2 runs (4 atoms): 23 to 25 s each on 8 vCPUs (AMD EPYC).", "ωB97M-V single point of a molecule in our DFT code, with a search for lower electronic states, 2 runs (4 atoms): 68 to 103 s each on 8 vCPUs (AMD EPYC).", "HSE06-D3(BJ) single point of a molecule in our DFT code, with a search for lower electronic states (12 atoms): 52 s on 16 vCPUs (Intel Xeon Platinum 8488C).", "ωB97M-V single point of a molecule in our DFT code, with a search for lower electronic states (12 atoms): 122 s on 16 vCPUs (AMD EPYC).", "r²SCAN+rVV10 single point of the bulk crystal in our DFT code, with a search for lower electronic states (16 atoms): 11 s on 16 vCPUs (AMD EPYC).", "rev-vdW-DF2 single point of the bulk crystal in our DFT code, with a search for lower electronic states (16 atoms): 7 s on 16 vCPUs (AMD EPYC).", "RPBE single point of the bulk crystal in our DFT code, with a search for lower electronic states (16 atoms): 6 s on 16 vCPUs (AMD EPYC).", "HSE06-D3(BJ) single point of the bulk crystal in our DFT code, with a search for lower electronic states (16 atoms): 19 s on one H100.", "ωB97M-V single point of the bulk crystal in our DFT code, with a search for lower electronic states (16 atoms): 21 s on one H100."]}